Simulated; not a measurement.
{"formula": "ScAl3", "space_group": "R-3m", "property": "Bader charges", "method": {"name": "r²SCAN, with Bader's analysis of the density", "program": "our DFT code", "known_error": "In our tests on over 100 crystals, our DFT code's and VASP's mean charges of an element differed by 0.01 e in the median, and by about 0.3 e at most, in perchlorates, where our DFT code's match a calculation with all the electrons."}, "notes": ["Sites are numbered by element in the order of the structure's list, and are given only where an element's atoms differ by 0.05 e or more.", "A Bader charge is not an oxidation state: in a salt it's usually smaller, and in an alloy it also counts how the atoms share the space.", "Our own script averages the atoms' charges, and gives any maximum of the density on a bond between two like atoms of a non-metal or metalloid to those atoms.", "Electrons between the atoms, as in an electride, count as an atom's unless the density has a maximum there."], "values": {"mean_charges_e": {"Sc": 1.29, "Al": -0.43}, "charges_of_unlike_sites_e": {"Al1": -0.31, "Al2": -0.49}, "mean_basin_volumes_Å3": {"Sc": 11.7, "Al": 18.9}}, "structure": {"cell": {"a": 5.84, "c": 20.875}, "sites": [["Sc", "3a", 0, 0, 0], ["Sc", "6c", 0, 0, 0.222], ["Al", "9e", 0.5, 0, 0], ["Al", "18h", 0.1576, 0.8424, 0.5555]], "relaxed_in": "r²SCAN", "starting_structure": "a calculated one from the Alexandria database"}, "ground_state": {"method": "r²SCAN", "program": "our DFT code", "energy_above_hull_meV_per_atom": 26, "magnetic_order": "none"}, "notes_on_the_results": {"notes": ["The remaining notes are on the crystal's structure and ground state.", "The crystal lies 26 meV per atom above another structure of this formula, one from the Materials Project in space group Pm-3m."]}, "run_times": {"this_property": ["Our DFT code, r²SCAN single point with Bader charges (12 atoms, 500 k-points): 12 s on 4 vCPUs (AMD EPYC)."]}}